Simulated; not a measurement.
{"material": "rock-salt BaO with 4 Mg for Ba in 16 formula units, with its cations in a quasi-random order, stress-free", "wanted": "its permittivity, soft modes and gap, as a capacitor's dielectric", "series": ["rock-salt MO with 4 Mg for M in 16 formula units, with its cations in a quasi-random order, stress-free: M changes", "rock-salt BaO with n times 1 Mg for Ba, with its cations in a quasi-random order, stress-free: the share changes", "rock-salt BaO with 4 M for Ba in 16 formula units, with its cations in a quasi-random order, stress-free: M changes"], "method": "Plane-wave PAW DFT in VASP 6.6.1 (a patched build, r10 and r13), at 0 K and without spin, in a neutral periodic cell, Ba₁₂Mg₄O₁₆. It has a cutoff of 600 eV, mostly the GW potentials, a correction for Pulay stress, and 16 k-points, moved a quarter of a step off Γ. Its cations' order is the one in that cell whose pair correlations are nearest to a random alloy's. The learned potential PET-MAD searched for distortions from 34 shaken starts, and PBEsol relaxed its lowest minimum. Each functional relaxed the atoms and the lattice itself, and went on downhill wherever a vibration at Γ was unstable, alone or with a strain, whose stiffness was taken from the learned potential. So only distortions with this cell's period were tried. PBEsol then relaxed the cell again from the lowest minimum of at least eight more searches, each four times as long as the first and from another seed. The other functionals relaxed PBEsol's lowest too, and each kept its own lowest. PBEsol had put 2 other forms of the rock-salt cell, with up to 6.0% less volume, within 24 meV per formula unit of its own, so r²SCAN+rVV10 and the LDA then relaxed them too. That gave no minimum of this phase over 0.5 meV per formula unit below the one that each functional already had, which may be such a form itself. Lower forms may remain. Force constants are by central differences: along all 93 directions in PBEsol, and along the soft and polar ones (38 in r²SCAN+rVV10 and 31 in the LDA) in the others, with PBEsol's between the rest. Optical permittivities and Born charges are by perturbation theory, which VASP doesn't have for meta-GGAs. So each permittivity that is labelled r²SCAN+rVV10 has that functional's structure and forces, but PBEsol's optical part and Born charges on that structure. For fields of 1 MV/cm, the atoms are relaxed at fixed strain under the field's forces on their zero-field Born charges, with the symmetry that the field leaves. Gaps are on a finer mesh through Γ. A hybrid's is for the r²SCAN+rVV10 structure, as PBEsol's gap there plus the hybrid's change from it on a coarse mesh. The dielectric-dependent hybrid is PBE0 with its share of exact exchange set to 1 over PBEsol's mean optical permittivity there.", "definitions": "Permittivities are relative and at fixed strain, for one domain with classical ions at 0 K, and have no part from moving walls, hopping defects or carriers. a, b and c are the conventional axes of the ideal rock-salt structure, as this cell deforms them. Where it shears them, values along a, b and c are along the three perpendicular directions that lie nearest to them. A mean is a third of the trace. A numerical range is for every force constant being 0.1 eV/Å² stiffer or softer, and a permittivity is given as over a value where a direction that carries a dipole is too flat to resolve. The permittivity between two fields is the change in electric displacement over the change in field, each applied to the relaxed cell. An axis's soft mode is the lowest transverse vibration that gives at least a tenth of the ions' permittivity along it, or else the one that gives most. Where several give about a tenth, a slight change in the forces can change which that is. A negative frequency is an imaginary one. A polar distortion is one that allows a polarisation which the ions on their ideal sites wouldn't, and may be only a dopant's off-centring. Shifts are from the nearest ideal sites, less the anions' mean shift. Their polarisation has no part from the electrons, and includes that of the atoms that move around a dopant or vacancy, which isn't ferroelectricity. Space groups hold within 0.012 Å, and coordinations are Hoppe's effective ones. A cell's framework is the bonds of the cations on Ba's sites, up to 1.3 times each one's mean length. The cell counts as its phase while it keeps most of the ideal framework's bonds, gains few others, and keeps roughly its shape, so it may be tilted, distorted, or rebuilt around a dopant.", "known_errors": ["Against measurements, where the first method is judged by marks that were set beforehand. In these checks alone, a cell with any polar distortion counts as having a 1/ε of 0, since none of the measured crystals is ferroelectric.", "1/ε of rock-salt oxides at room temperature, in r²SCAN+rVV10, PBEsol and the LDA: 4 values are off by a mean 20%, 32% and 29%, or with signs −18%, −32% and −27% (mark 20%). That passes.", "1/ε between undoped oxides or their axes, in r²SCAN+rVV10, PBEsol and the LDA: 20 changes are off by 23%, 24% and 26% of their mean size (mark 50%); the sign is right in 20, 20 and 20 of 20 (mark 80%). That passes. Scored again afterwards, with each polar cell's own permittivity: 20 changes are off by 24%, 26% and 26% of their mean size; the sign is right in 20, 19 and 20 of 20.", "1/ε with doping or alloying, in rutile, perovskites and MgO, where Al in rutile has only a sign, in r²SCAN+rVV10, PBEsol and the LDA: 7 changes are off by 132%, 122% and 136% of their mean size (mark 50%); the sign is right in 8, 5 and 7 of 10 (mark 80%). That misses. Scored again afterwards, with each polar cell's own permittivity: 7 changes are off by 62%, 72% and 63% of their mean size; the sign is right in 8, 6 and 7 of 10.", "The permittivity in a field has no check against measurements for such oxides.", "Undoped oxides' soft modes at room temperature, in r²SCAN+rVV10, PBEsol and the LDA: 11 values are off by a mean 17%, 27% and 15%, or with signs −14%, −27% and −9% (mark 15%). That misses.", "Undoped oxides' lattice constants at room temperature, in r²SCAN+rVV10, PBEsol and the LDA: 12 values are off by a mean 0.2%, 0.3% and 1.2%, or with signs −0.2%, −0.3% and −1.2% (mark 0.5%). That passes.", "Undoped oxides' optical permittivity, which for the first method is PBEsol's on its structure, in r²SCAN+rVV10, PBEsol and the LDA: 7 values are off by a mean 15%, 16% and 15%, or with signs 15%, 16% and 15% (mark 10%). That misses.", "Undoped oxides' gaps, mostly optical ones, in HSE06, the dielectric-dependent hybrid, r²SCAN+rVV10, PBEsol and the LDA: 18 values are off by a mean 8%, 6%, 29%, 42% and 40%, or with signs −2.6%, 3.0%, −29%, −42% and −40% (mark 10%); 11 changes are off by 38%, 20%, 38%, 48% and 43% of their mean size (mark 50%); the sign is right in 10, 11, 10, 9 and 10 of 11 (mark 80%). That passes.", "A finer k-mesh moved a soft mode's force constant by up to 0.1 eV/Å² in rutile, anatase and SrTiO₃, which is about 3% of a permittivity of 100, and 30% of one of 1,000. Equivalent axes can differ by as much. Four cases were repeated whole on finer meshes, which moved their gaps by under 1%.", "In the first 63 repeats in Quantum ESPRESSO, with other potentials, PBEsol's 1/ε differed by a median 3%. Soft crystals differed more: KTaO₃'s permittivity was about 330 here and 2,500 there, and BaO's 109 and 75.", "A doped cell is one arrangement, and not an average over them. So the arrangement, and the cell's shape, can decide the sign of a change, and of a trend with the share.", "The learned potential slightly favours polar forms. Of the first 135 cells that were searched again from another seed, two ended lower, by 1 and 4 meV per formula unit. "], "doubts": ["Some of these results are doubtful; see the notes after them."], "static_permittivity_along_a_b_c": {"r²SCAN+rVV10": [20.1, 15.6, 21.3], "PBEsol": [17.7, 13.7, 19.7], "LDA": [23.2, 15.2, 20.7]}, "mean_static_permittivity": {"r²SCAN+rVV10": 19.0, "PBEsol": 17.1, "LDA": 19.7}, "principal_static_permittivities": {"r²SCAN+rVV10": [15.6, 19.4, 22.0], "PBEsol": [13.7, 17.8, 19.7], "LDA": [14.8, 19.9, 24.5]}, "optical_permittivity_along_a_b_c": {"PBEsol on the r²SCAN+rVV10 structure": [4.07, 4.09, 3.98], "PBEsol": [3.98, 3.96, 3.9], "LDA": [4.08, 4.11, 4.0]}, "along c (the most polarisable axis in PBEsol)": {"static_permittivity's_numerical_range": {"r²SCAN+rVV10": [20.2, 22.9], "PBEsol": [18.7, 21.0], "LDA": [19.7, 22.2]}, "permittivity_between_fields_of_±1_MV_per_cm": {"r²SCAN+rVV10": 21.2, "PBEsol": 19.6, "LDA": 20.8}, "polarisation_gained_in_each_field_uC_per_cm2": {"r²SCAN+rVV10": [1.77, 1.81], "PBEsol": [1.61, 1.68], "LDA": [1.71, 1.79]}, "energy_stored_in_each_field_J_per_cm3": {"r²SCAN+rVV10": [0.89, 0.9], "PBEsol": [0.8, 0.84], "LDA": [0.85, 0.9]}}, "soft_mode_along_a_b_c_per_cm": {"r²SCAN+rVV10": [55, 177, 150], "PBEsol": [44, 154, 173], "LDA": [36, 179, 169]}, "its_share_of_the_ions'_permittivity": {"r²SCAN+rVV10": [0.12, 0.14, 0.13], "PBEsol": [0.07, 0.06, 0.12], "LDA": [0.26, 0.08, 0.1]}, "the_cell's_lowest_and_highest_optical_vibration_per_cm": {"PBEsol": [42, 662]}, "gap_eV": {"r²SCAN+rVV10": 2.98, "PBEsol": 2.64, "LDA": 2.66, "HSE06": 4.03, "dielectric-dependent hybrid": 4.72}, "dielectric-dependent_hybrid's_share_of_exact_exchange": 0.247, "space_group": {"r²SCAN+rVV10": "P1, with a polar distortion", "PBEsol": "P1, with a polar distortion", "LDA": "P1, with a polar distortion"}, "a_b_c_A": {"r²SCAN+rVV10": [5.196, 5.555, 5.504], "PBEsol": [5.25, 5.645, 5.457], "LDA": [5.115, 5.536, 5.405]}, "angles_deg": {"r²SCAN+rVV10": [90.6, 91.2, 86.5], "PBEsol": [89.8, 90.3, 86.8], "LDA": [89.9, 90.7, 86.8]}, "volume_per_formula_unit_A3": {"r²SCAN+rVV10": 39.63, "PBEsol": 40.37, "LDA": 38.2}, "mean_polar_shift_of_Ba_along_a_b_c_A": {"r²SCAN+rVV10": [0.025, 0.399, -0.277], "PBEsol": [0.136, 0.408, -0.223], "LDA": [0.069, 0.395, -0.244]}, "polarisation_of_the_ions'_shifts_by_formal_charges_uC_per_cm2": {"r²SCAN+rVV10": 30.5, "PBEsol": 25.3, "LDA": 28.7}, "what_explains_them_in_r²SCAN+rVV10": {"by_element": {"Ba": {"mean_bond_A": 2.641, "shortest_bond_A": 2.365, "coordination": 4.7, "largest_shift_A": 1.4, "mean_PBEsol_born_charge_along_a_b_c_e": [2.63, 2.58, 2.58]}, "Mg": {"mean_bond_A": 1.989, "shortest_bond_A": 1.9, "coordination": 3.9, "largest_shift_A": 1.7, "mean_PBEsol_born_charge_along_a_b_c_e": [1.75, 1.79, 1.81]}, "O": {"largest_shift_A": 2.09, "mean_PBEsol_born_charge_along_a_b_c_e": [-2.41, -2.38, -2.39]}}, "framework's_bonds": {"ideal": 96, "lost": 20, "new": 4}, "valence_edge": {"over_the_mean_potential_at_the_oxygen_cores_eV": 121.25, "elements'_shares": {"O": 0.89, "Ba": 0.1}}, "conduction_edge": {"over_the_mean_potential_at_the_oxygen_cores_eV": 124.23, "elements'_shares": {"Ba": 0.53, "O": 0.4, "Mg": 0.08}}}, "changes": {"from": "rock-salt BaO, stress-free", "1000 over the mean static permittivity": {"r²SCAN+rVV10": 33.8, "PBEsol": 49.4, "LDA": 40.2, "methods_agree_on_the_sign": "yes"}, "the permittivity between fields of ±1 MV/cm along the most polarisable axis": {"r²SCAN+rVV10": -30.1, "PBEsol": -68.6, "LDA": -61.4, "methods_agree_on_the_sign": "yes"}, "the gap, in eV": {"r²SCAN+rVV10": 0.7, "PBEsol": 0.8, "LDA": 0.99, "HSE06": 0.72, "dielectric-dependent hybrid": 0.82, "methods_agree_on_the_sign": "yes"}}, "r²SCAN+rVV10_structure": {"cell_A": [[5.301, 5.689, 5.421], [5.417, 5.742, -5.587], [-4.969, 5.415, -5.472]], "fractional_positions": {"Ba": "0.3828 0.9739 0.8312; 0.9401 0.2976 0.2314; 0.0060 0.0679 0.9601; 0.2885 0.2527 0.0537; 0.0391 0.7743 0.7966; 0.0530 0.4610 0.5455; 0.5269 0.2899 0.7412; 0.1503 0.8116 0.4650; 0.7308 0.6495 0.7283; 0.5053 0.6508 0.2929; 0.5003 0.5066 0.9879; 0.8302 0.7792 0.0865", "Mg": "0.2436 0.4439 0.2868; 0.3540 0.0266 0.4519; 0.6949 0.9458 0.3186; 0.6552 0.1304 0.4856", "O": "0.8454 0.0271 0.4263; 0.1410 0.1998 0.8245; 0.0433 0.5225 0.0494; 0.5834 0.0540 0.0493; 0.1787 0.0574 0.2412; 0.4829 0.3819 0.3321; 0.1562 0.6363 0.3244; 0.2468 0.5207 0.7604; 0.2425 0.2347 0.4654; 0.5383 0.0201 0.4058; 0.7562 0.0193 0.7568; 0.4185 0.8041 0.6626; 0.2695 0.7960 0.9723; 0.6879 0.6041 0.1296; 0.7354 0.3643 0.8882; 0.7729 0.6960 0.4486"}}, "notes_on_the_results": {"doubts": ["From some starts the learned potential relaxed the rock-salt cell into another structure, which it put about 74 meV per formula unit lower, so that cell is probably only metastable.", "The rock-salt cell is partly rebuilt, since its framework has 4 bonds that the ideal phase lacks.", "The rock-salt cell is far from the ideal phase, since no element of its cations has a mean coordination of over 4.7."]}, "run_times": ["a search with the learned potential PET-MAD, 3 runs (16 to 32 atoms): 26 to 167 s each on 16 vCPUs (AMD EPYC, Intel Xeon).", "PBEsol relaxation in VASP, 26 runs (32 atoms): 266 to 1,306 s each on 32 vCPUs (AMD EPYC, Intel Xeon).", "PBEsol forces on displaced atoms in VASP, 28 runs (32 atoms): 1,167 to 3,557 s each on 32 vCPUs (AMD EPYC, Intel Xeon).", "r²SCAN+rVV10 relaxation in VASP, 14 runs (32 atoms): 1,002 to 2,214 s each on 32 vCPUs (AMD EPYC, Intel Xeon).", "PBEsol permittivity and Born charges by perturbation theory in VASP, 4 runs (32 atoms): 1,513 to 2,942 s each on 32 vCPUs (AMD EPYC, Intel Xeon).", "r²SCAN+rVV10 forces on displaced atoms in VASP, 46 runs (32 atoms): 760 to 2,573 s each on 32 vCPUs (AMD EPYC, Intel Xeon).", "LDA relaxation in VASP, 6 runs (32 atoms): 239 to 1,313 s each on 32 vCPUs (AMD EPYC, Intel Xeon).", "LDA forces on displaced atoms in VASP, 12 runs (32 atoms): 382 to 1,778 s each on 32 vCPUs (AMD EPYC, Intel Xeon).", "r²SCAN+rVV10 relaxation under constant forces in VASP, 6 runs (32 atoms): 1,390 to 2,431 s each on 32 vCPUs (AMD EPYC, Intel Xeon).", "PBEsol relaxation under constant forces in VASP, 4 runs (32 atoms): 348 to 573 s each on 32 vCPUs (AMD EPYC, Intel Xeon).", "LDA permittivity and Born charges by perturbation theory in VASP, 2 runs (32 atoms): 1,268 to 1,559 s each on 32 vCPUs (AMD EPYC).", "LDA relaxation under constant forces in VASP, 4 runs (32 atoms): 552 to 745 s each on 32 vCPUs (AMD EPYC).", "a search with the learned potential PET-MAD, 16 runs (32 atoms): 178 to 415 s each on 32 vCPUs (AMD EPYC, Intel Xeon).", "r²SCAN+rVV10 levels on a fine mesh in VASP (32 atoms): 608 s on 32 vCPUs (AMD EPYC).", "PBEsol levels on a fine mesh in VASP, 2 runs (32 atoms): 951 to 1,002 s each on 32 vCPUs (AMD EPYC).", "LDA levels on a fine mesh in VASP (32 atoms): 342 s on 32 vCPUs (Intel Xeon).", "HSE06 single point in VASP, 3 runs (16 to 32 atoms): 140 to 1,345 s each on 32 vCPUs (AMD EPYC, Intel Xeon).", "dielectric-dependent hybrid single point in VASP (32 atoms): 1,116 s on 32 vCPUs (Intel Xeon).", "a relaxation with the learned potential PET-MAD (32 atoms): 52 s on 8 vCPUs (Intel Xeon).", "PBEsol relaxation in VASP, 4 runs (16 atoms): 27 to 214 s each on 16 vCPUs (AMD EPYC, Intel Xeon).", "PBEsol forces on displaced atoms in VASP, 2 runs (16 atoms): 86 to 486 s each on 16 vCPUs (AMD EPYC).", "r²SCAN+rVV10 relaxation in VASP, 2 runs (16 atoms): 439 to 1,218 s each on 16 vCPUs (AMD EPYC).", "PBEsol permittivity and Born charges by perturbation theory in VASP, 2 runs (16 atoms): 111 to 1,070 s each on 16 vCPUs (AMD EPYC, Intel Xeon).", "r²SCAN+rVV10 forces on displaced atoms in VASP, 3 runs (16 atoms): 383 to 1,448 s each on 16 vCPUs (AMD EPYC).", "LDA relaxation in VASP, 2 runs (16 atoms): 36 to 287 s each on 16 vCPUs (AMD EPYC, Intel Xeon).", "LDA forces on displaced atoms in VASP, 2 runs (16 atoms): 42 to 439 s each on 16 vCPUs (AMD EPYC).", "PBEsol levels on a fine mesh in VASP, 2 runs (16 atoms): 38 to 188 s each on 16 vCPUs (AMD EPYC, Intel Xeon)."]}